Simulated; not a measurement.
{"formula": "Mg2RuIrSn4", "space_group": "Amm2", "property": "electric field gradients and quadrupole couplings", "method": {"name": "r²SCAN", "program": "dft", "known_error": "These runs use's own PAW data, which differ from the ground state's."}, "notes": ["The gradients are for atoms at rest. Vzz is the tensor's principal value of largest size. A coupling is the size of eQVzz/h, for the isotope's tabulated quadrupole moment Q (Stone, IAEA, INDC(NDS)-0833, 2021). A site's number counts its element's sites in the structure's order.", "Spin–orbit coupling is left out, which can move the gradients at and beside Ir and Sn. In our tests it moved some heavy elements' by next to nothing, and Bi's in Bi₂Se₃ by over half."], "caution": "Some of these results are doubtful; see the notes after them.", "structure": {"cell": {"a": 8.154, "b": 4.051, "c": 9.87}, "sites": [["Mg", "2a", 0, 0, 0], ["Mg", "2b", 0.5, 0, 0.1322], ["Ru", "2a", 0, 0, 0.2835], ["Ir", "2b", 0.5, 0, 0.8472], ["Sn", "4c", 0.202, 0, 0.7073], ["Sn", "4c", 0.2946, 0, 0.4202]], "relaxed_in": "r²SCAN", "starting_structure": "a calculated one from the Open Quantum Materials Database"}, "values": {"sites": {"Mg1": {"Vzz_1e21_V_per_m2": -2.73, "asymmetry": 0.84, "isotope": "25Mg", "quadrupole_coupling_size_MHz": 13.1, "highest_NQR_line_MHz": 3.57}, "Mg2": {"Vzz_1e21_V_per_m2": -2.6, "asymmetry": 0.95, "isotope": "25Mg", "quadrupole_coupling_size_MHz": 12.5, "highest_NQR_line_MHz": 3.33}, "Ru": {"Vzz_1e21_V_per_m2": -3.6, "asymmetry": 0.87, "isotope": "101Ru", "quadrupole_coupling_size_MHz": 40.0, "highest_NQR_line_MHz": 10.8}, "Ir": {"Vzz_1e21_V_per_m2": -8.15, "asymmetry": 0.19, "Vzz_axis": "along a", "isotope": "191Ir", "quadrupole_coupling_size_MHz": 161, "highest_NQR_line_MHz": 80.8}, "Sn1": {"Vzz_1e21_V_per_m2": 15.1, "asymmetry": 0.1}, "Sn2": {"Vzz_1e21_V_per_m2": 14.5, "asymmetry": 0.51}}}, "ground_state": {"method": "r²SCAN", "program": "dft", "energy_above_hull_meV_per_atom": 31, "magnetic_order": "none"}, "notes_on_the_results": {"notes": ["By Löwdin's projections in the DFT code, Ir's d orbitals hold 8.34 electrons, and dxy + dx²−y² − (dxz + dyz)/2 − dz² is +0.14, with z along the axis of Vzz. These counts move charge from anions to cations, so they compare only between sites with like neighbours, and to about 0.03 electron. A positive imbalance makes Vzz more positive, but uneven p orbitals, which aren't counted, often outweigh it.", "The gradient at Ir is less sure than the known error says.", "At Mg1, Mg2, Ru, Sn1 and Sn2, a coarser mesh of k-points may change the gradient by up to a quarter, or by 0.04 × 10²¹ V/m² where it is small.", "Where the asymmetry is near 1, Vzz's sign and axis say little."]}, "run_times": {"this_property": ["r²SCAN single point with electric field gradients (8 atoms, 2,520 k-points): 4.6 min on 4 vCPUs (Intel Xeon).", "r²SCAN single point with electric field gradients on a coarser k-mesh as a check (8 atoms, 1,152 k-points): 98 s on 4 vCPUs (Intel Xeon).", "r²SCAN single point (8 atoms, 576 k-points): 47 s on 4 vCPUs (AMD EPYC).", "Together these used 28 vCPU-minutes."]}}